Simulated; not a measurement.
{"formula": "CaCO3", "space_group": "Pnma", "property": "doping limits", "method": {"name": "r²SCAN supercells of the charged native defects, at one k-point, corrected for their size, and set against HSE06's band edges", "program": "VASP 6.6.1, with our DFT code for the band edges and the permittivity, and pydefect 0.10.1 for the correction", "known_error": "Where two crystals' limits differed by 0.75 eV or more, the one with the lower value had reached the higher measured carrier density in 26 of 26 p-type pairs, mostly against three oxides, and 36 of 47 n-type ones, and in wide gaps the limits can be too hopeful by 0.7 eV or more."}, "notes": ["The limits are from vacancies of Ca, C and O; the vacancy of a whole CO₃ ion; interstitial Ca, C and O; the antisites O on Ca, O on C, Ca on O and C on O. Net charges are in brackets, with any spin. With its electrons paired, each is taken at its usual charges, or, if it has none, at growing charges of both signs, up to one that is too great for it, and beyond 4 only as far as its ions' full charges lead. Unpaired electrons are tried where one of those states has a level for them. A listed state needn't be the defect's stable one anywhere in the gap, and at a high charge may include carriers that the host traps beside it. No molecular ion was calculated as an interstitial. The supercell has 80 atoms, and its images lie 9.9 Å apart. There, at one mean-value k-point, away from Γ, VASP relaxed 78 defect structures with PBEsol, and then, with r²SCAN, each defect's best at each charge that it held. A relaxation stops, often at its first step in the second functional, once it is predicted to gain under 4 meV more in the first or 8 meV in the second, and that gain is counted. One that runs out of steps may have up to 50 meV left. The size correction (after Kumagai and Oba) uses a static permittivity of 6.9 to 12.1 by axis.", "A limit is the Fermi level at which the first of these native defects costs nothing, and says nothing of whether a dopant dissolves or is shallow.", "The remaining notes are on the crystal's structure and ground state.", "The gap in r²SCAN is typically 20 to 30% too narrow, by our tests."], "caution": "Some of these results are doubtful; see the notes after them.", "values": {"host_band_gap_eV": 6.22, "p_type_limit_above_valence_band_eV": 0.54, "n_type_limit_below_conduction_band_eV": 1.27, "growth_for_these_limits": "the best for each doping", "are_only_lower_bounds": true}, "structure": {"cell": {"a": 5.694, "b": 4.956, "c": 7.945}, "sites": [["Ca", "4c", 0.2404, 0.25, 0.0848], ["C", "4c", 0.0866, 0.25, 0.7377], ["O", "4c", 0.0972, 0.25, 0.5769], ["O", "8d", 0.0884, 0.0258, 0.8195]], "relaxed_in": "r²SCAN", "starting_structure": "a measured one from the Crystallography Open Database"}, "ground_state": {"method": "r²SCAN", "program": "our DFT code", "energy_above_hull_meV_per_atom": 0, "magnetic_order": "none"}, "notes_on_the_results": {"notes": ["Aligned by the mean electrostatic potential, HSE06's valence-band top lies 0.87 eV below r²SCAN's, and its conduction-band bottom 0.48 eV above r²SCAN's, whose gap is 4.86 eV with the supercell's settings. The chemical potentials are bounded by the crystal's competing phases, calculated in our DFT code with r²SCAN at 0 K, and by O₂ at 1000 K and 1 bar, with free energies from CODATA and the NIST-JANAF tables. Any lower form of its own formula is ignored.", "p-type limit: 0.54 eV, counted from the valence-band top into the gap. With the Fermi level there, the CO₃ vacancy (2+) costs nothing. This is in the growth that favours p-type doping most, with chemical potentials, counted from the elements at 0 K, of −6.97 eV for Ca, −1.89 eV for C and −1.10 eV for O, in equilibrium with O₂ gas at 1000 K and 1 bar and solid CO₂ from the Materials Project.", "In that growth, with the Fermi level at the valence-band top, the formation energies, in the order in which the donors would pin it, are −1.09 eV for the CO₃ vacancy (2+), −0.55 eV for the O vacancy (2+), 0.73 eV for Ca on O (4+), 1.37 eV for interstitial C (4+), 0.92 eV for interstitial Ca (2+), 2.43 eV for interstitial C (3+, spin 1/2), 2.50 eV for Ca on O (3+, spin 1/2), 4.46 eV for C on O (4+), 3.36 eV for C on O (3+, spin 1/2), 1.40 eV for the O vacancy (+, spin 1/2), 3.70 eV for Ca on O (2+), 4.48 eV for C on O (2+), 2.97 eV for the CO₃ vacancy (+, spin 1/2), 6.15 eV for C on O (+, spin 1/2), 6.58 eV for interstitial Ca (+, spin 1/2) and 8.15 eV for Ca on O (+, spin 1/2). Where a defect costs more at a greater charge, by these energies it never takes that charge with the Fermi level in the gap. For a lower form of Ca on O (4+), a lower form of C on O (4+) and C on O (6+) there is only a rough estimate from PBEsol, by which each would pin the Fermi level later. Around the CO₃ vacancy (2+), its 2 nearest C (at first 2.85 Å away) move about 0.15 Å inwards, and its 6 nearest Ca (at first 2.88 to 3.41 Å away) move by 0.1 to 0.3 Å outwards, counted from where the ion's middle was.", "n-type limit: 1.27 eV, counted from the conduction-band bottom into the gap. With the Fermi level there, the Ca vacancy (2−) costs nothing. This is in the growth that favours n-type doping most, with chemical potentials, counted from the elements at 0 K, of −3.57 eV for Ca, 0.00 eV for C and −2.86 eV for O, in equilibrium with elemental C and solid CaO from the Materials Project.", "In that growth, with the Fermi level at the conduction-band bottom, the formation energies, in the order in which the acceptors would pin it, are −2.55 eV for the Ca vacancy (2−), −1.24 eV for interstitial O (2−), −2.06 eV for the C vacancy (4−), −0.95 eV for the C vacancy (3−, spin 1/2), −1.23 eV for O on Ca (4−), −1.42 eV for O on C (6−), −0.46 eV for O on C (5−, spin 1/2), 0.16 eV for O on Ca (3−, spin 1/2), 0.30 eV for O on C (4−), 1.05 eV for C on O (2−), 2.04 eV for O on C (3−, spin 1/2), 2.75 eV for O on Ca (2−), 3.29 eV for Ca on O (2−), 3.91 eV for O on C (2−), 1.98 eV for interstitial O (−, spin 1/2), 1.98 eV for C on O (−, spin 1/2), 2.97 eV for the Ca vacancy (−, spin 1/2), 4.66 eV for Ca on O (−, spin 1/2), 6.47 eV for O on C (−, spin 1/2) and 7.27 eV for O on Ca (−, spin 1/2). For a lower form of O on C (4−), a lower form of O on C (6−), Ca on O (4−) and Ca on O (3−) there is only a rough estimate from PBEsol, by which each would pin the Fermi level later. Around the Ca vacancy (2−), its 9 nearest O (at first 2.40 to 2.65 Å away) move about 0.15 Å outwards, and its 3 nearest C (at first 2.89 to 2.93 Å away) move about 0.1 Å outwards.", "HSE06 often falls short in a gap this wide. DD-RSH-CAM, a hybrid whose exact exchange follows the crystal's screening in r²SCAN, puts the band edges 9.1 eV apart, by our DFT code and without spin–orbit coupling. In oxides that is often 0.5 eV or more too wide. With its edges in place of HSE06's, the same defects would give a p-type limit of 2.34 eV and an n-type limit of 2.31 eV. That can't be trusted across so large a difference, but the limits from HSE06 are probably too hopeful.", "O on Ca (2+), O on Ca (+), O on C (2+) and O on C (+) are left out, since each doesn't hold that charge here, and takes electrons from the valence band or from distant atoms. C on O (4−) and C on O (3−) are left out, since each doesn't hold that charge here, and gives electrons to the conduction band or to distant atoms. Whether a defect holds a charge was tested only in PBEsol or r²SCAN, so a state that is left out might be held with the Fermi level between r²SCAN's band edge and HSE06's. The p-type limit lies beyond r²SCAN's own band edge, so such a state could pin the Fermi level sooner. A hole or an electron in a wide orbital that is made of a band's own states is taken to move with that band's edge from r²SCAN to HSE06. The formation energies above include that change, which is 0.48 eV for interstitial Ca (+, spin 1/2) and 0.87 eV for the Ca vacancy (−, spin 1/2).", "A self-trapped hole in the perfect crystal, which isn't counted here, costs nothing with the Fermi level 0.82 eV above the valence-band top, so by this method it pins the Fermi level there first."]}, "run_times": {"this_property": ["Our DFT code, r²SCAN single point (20 atoms, 54 k-points): 15 s on 4 vCPUs (Intel Xeon).", "Our DFT code, HSE06 single point with band energies (20 atoms, 24 k-points, bands at 1 k-point): 47 s on 16 vCPUs (Intel Xeon).", "Our DFT code, r²SCAN single point with band energies (20 atoms, 90 k-points, bands at 4 k-points): 27 s on 4 vCPUs (Intel Xeon).", "Our DFT code, r²SCAN DFPT Γ-point phonons, permittivity and Born charges with their ground state (20 atoms, 54 k-points, further k-points of its own for the field's response): 48 s on 16 vCPUs (Intel Xeon).", "pydefect, finite-size charge corrections, 115 runs: 2 to 4 s each on 4 vCPUs, summing to 4.7 min.", "Our DFT code, r²SCAN DFPT permittivity and Born charges with their ground state (20 atoms, 54 k-points, further k-points of its own for the field's response): 39 s on 4 vCPUs (Intel Xeon 6975P-C).", "Our DFT code, RPA@r²SCAN dielectric matrix at one q-point with its ground state (20 atoms, 2 k-points, 935 empty bands, 150 eV screening cutoff): 15 s on 16 vCPUs (AMD EPYC).", "Our DFT code, DD-RSH-CAM single point (20 atoms, 24 k-points): 32 s on 16 vCPUs (Intel Xeon).", "Our DFT code, DD-RSH-CAM's screened stand-in single point with band energies (20 atoms, 24 k-points, bands at 1 k-point): 54 s on 16 vCPUs (Intel Xeon).", "Its runs, timed or not, include those on the perfect crystal, and any on an element, but not those behind its hull of competing phases."]}}